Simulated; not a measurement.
{"formula": "MgHgO2", "space_group": "R-3m", "property": "electronic permittivity and Born charges", "method": {"name": "HSE06 perturbation theory, with the ions held, on the structure from r²SCAN", "program": "dft", "known_error": "In our tests of HSE06 on 19 crystals without moments, the electronic permittivity was typically 2% from the measured one, and at worst 35% too low."}, "notes": ["The indices and the reflectance, at normal incidence, hold well below the gap and above the vibrations, and the polarisability is by Clausius and Mossotti's relation. A single permittivity is a mean over directions, and the single index and the reflectance follow from the mean electronic permittivity. The principal indices are listed lowest first, and the birefringence is their spread.", "Tensors have x along a and y in the plane of a and b, and a Born tensor is that of the atom at its site's listed position, with a row for each direction of the field.", "The structure's stability wasn't tested in HSE06.", "The values leave out spin–orbit coupling.", "The remaining notes are on the crystal's structure and ground state.", "The gap in r²SCAN is typically 20 to 30% too narrow, by our tests.", "With spin–orbit coupling a gap in r²SCAN is usually too narrow, so it needn't be nearer the real one than the gap without."], "values": {"electronic_permittivity": 4.52, "refractive_index": 2.13, "principal_refractive_indices": [2.045, 2.045, 2.28], "birefringence": 0.234, "reflectance_below_the_gap": 0.13, "electronic_polarisability_Å3_per_formula_unit": 6.87, "electronic_permittivity_tensor": [[4.18, 0, 0], [0, 4.18, 0], [0, 0, 5.2]], "born_charges_e": [{"site": "Mg", "mean": 2.38, "tensor": [[2.14, 0, 0], [0, 2.14, 0], [0, 0, 2.85]]}, {"site": "Hg", "mean": 1.31, "tensor": [[0.76, 0, 0], [0, 0.76, 0], [0, 0, 2.41]]}, {"site": "O", "mean": -1.84, "tensor": [[-1.45, 0, 0], [0, -1.45, 0], [0, 0, -2.63]]}]}, "structure": {"cell": {"a": 3.199, "c": 18.041}, "sites": [["Mg", "3a", 0, 0, 0], ["Hg", "3b", 0, 0, 0.5], ["O", "6c", 0, 0, 0.3905]], "relaxed_in": "r²SCAN", "starting_structure": "a calculated one, made by putting other elements into a structure from the Materials Project or the Crystallography Open Database and relaxing it with the learned potential PET-OMat"}, "ground_state": {"method": "r²SCAN", "program": "dft", "energy_above_hull_meV_per_atom": 0, "magnetic_order": "none"}, "run_times": {"this_property": ["HSE06 single point (4 atoms, 100 k-points): 10 s on 16 vCPUs (Intel Xeon).", "HSE06 DFPT permittivity and Born charges with their ground state (4 atoms, 100 k-points, 240-point k-mesh for the field's response in a reduced basis, 4×4×4 k-mesh for the exact exchange in that response): 5.7 min on 16 vCPUs (AMD EPYC).", "Together these used 93 vCPU-minutes."]}}